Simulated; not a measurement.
{"formula": "Mg2ZnO3", "space_group": "P-3m1", "property": "core-level shift in X-ray photoemission", "of": {"line": "Mg 2p", "reference": "magnesium, in space group 194"}, "method": {"name": "r²SCAN without spin–orbit coupling, with a core electron taken out of one atom in a supercell of 54 atoms, and the valence electrons relaxed (ΔSCF). Our own script subtracts the reference crystal's result", "program": "VASP 6.6.1, with our DFT code and pydefect 0.10.1 for a charged supercell's images", "known_error": "In our tests on 16 lines of oxides with a gap, 11 shifts were 0.4 to 1.5 eV above the measured ones, by 1.1 on average, and the others, which were Ti's and those of the narrow-gap Bi₂O₂Se, were up to 0.8 below them."}, "notes": ["The hole leaves the supercell charged. The screening part includes a correction of +0.75 eV for its periodic images, with the electrons' permittivity of 3.4 to 3.5 that our DFT code gives in r²SCAN.", "Where Mg is bonded to oxygen or fluorine, as here, its line is less sure than usual. In our tests on oxides, a second code's shifts differed from VASP's by 0.3 to 0.5 eV.", "Counted from the valence band's top, as the known error's measurements of such crystals are too, a shift tells as much of that top as of the atom's charge. Counted from the Fermi level, as most spectra are, the line would lie higher by up to that top's real distance from the conduction band. The top is r²SCAN's, whose error differs between kinds of state, so a small shift between two crystals with unlike tops may be the functional's.", "A positive shift is a higher binding energy than the reference's. The initial-state part is from the level's depth in the ground state, and the screening part is positive where the hole is screened less well than in the reference. Satellites, vibrations and surfaces are left out.", "The level's depth is from the crystal's own cell, and the screening part from two runs of the supercell with the same settings, with the hole and without. There the hole's atom is a species of its own, and the others may have softer PAW files.", "The reference was calculated at its measured structure.", "The remaining notes are on the crystal's structure and ground state.", "The gap in r²SCAN is typically 20 to 30% too narrow, by our tests."], "caution": "The crystal's structure or ground state is in some doubt; see the notes after the results.", "values": {"binding_energy_from_the_valence_band_top_eV": 48.01, "binding_energy_shift_eV": -1.49, "initial_state_part_eV": -3.68, "screening_part_eV": 2.19, "counted_from": "the valence band's top", "reference_counted_from": "the Fermi level"}, "structure": {"cell": {"a": 2.991, "c": 7.307}, "sites": [["Mg", "2d", "1/3", "2/3", 0.3341], ["Zn", "1a", 0, 0, 0], ["O", "1b", 0, 0, 0.5], ["O", "2d", "1/3", "2/3", 0.8283]], "relaxed_in": "r²SCAN", "starting_structure": "a calculated one from the Materials Project"}, "ground_state": {"method": "r²SCAN", "program": "our DFT code", "energy_above_hull_meV_per_atom": 34, "magnetic_order": "none"}, "notes_on_the_results": {"notes": ["The remaining notes are on the crystal's structure and ground state.", "Learned potentials relaxed some other structures of this formula and put them higher, and DFT didn't calculate them, so one may still be lower."]}, "run_times": {"this_property": ["Our DFT code, r²SCAN DFPT permittivity and Born charges with their ground state (6 atoms, 243 k-points, further k-points of its own for the field's response): 11 s on 4 vCPUs (AMD EPYC).", "pydefect, image-charge correction: 2 s on 4 vCPUs (AMD EPYC).", "Its runs, timed or not, include those on its reference."]}}